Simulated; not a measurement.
{"formula": "AgAu(CN)4", "space_group": "P2/c", "property": "elastic stiffness", "method": {"name": "r²SCAN, from the stresses under strains of about 1% with the atoms relaxed, at 0 K", "program": "dft", "known_error": "In our tests of r²SCAN on semiconductors and insulators without moments, the bulk modulus was typically 6% from the measured one (167 crystals), and the shear modulus 4%, mostly too high (57)."}, "notes": ["The constants are the independent ones, in Voigt's notation, with x along a and y in the plane of a and b.", "The first three moduli are a polycrystal's, as Hill's means of Reuss's and Voigt's bounds, and they give the sound speeds and the Debye temperature. The hydrostatic bulk modulus is a single crystal's, in the limit of zero pressure. The minimum conductivity is Cahill's estimate of what vibrations alone would carry in the same solid fully disordered, at high temperature, and isn't the crystal's.", "An elastically stable crystal can still have unstable vibrations.", "The values leave out spin–orbit coupling.", "The remaining notes are on the crystal's structure and ground state.", "The gap in r²SCAN is typically 20 to 30% too narrow, by our tests."], "caution": "Some of these results are doubtful; see the notes after them.", "structure": {"cell": {"a": 6.072, "b": 5.245, "c": 13.075, "beta": 109.3}, "sites": [["Ag", "2e", 0, 0.2645, 0.25], ["Au", "2b", 0.5, 0.5, 0], ["C", "4g", 0.3043, 0.4578, 0.095], ["C", "4g", 0.3368, 0.2043, 0.9109], ["N", "4g", 0.1916, 0.4282, 0.1498], ["N", "4g", 0.2477, 0.0266, 0.8628]], "relaxed_in": "r²SCAN", "starting_structure": "a calculated one from the Materials Cloud three-dimensional crystals database, as copied in the data set Massive Atomic Diversity"}, "values": {"bulk_modulus_GPa": 20.7, "shear_modulus_GPa": 5.1, "young_modulus_GPa": 14.1, "poisson_ratio": 0.39, "elastically_stable": true, "elastic_constants_GPa": {"C11": 59.8, "C12": 24.7, "C13": 37.2, "C22": 16.7, "C23": 16.9, "C33": 28.7, "C44": 4.5, "C55": 22.3, "C66": 4.9, "C15": -30.1, "C25": -7.4, "C35": -17.5, "C46": 1.4}, "density_g_per_cm3": 3.46, "hydrostatic_bulk_modulus_GPa": 12.3, "bulk_modulus_bounds_GPa": [12.3, 29.2], "shear_modulus_bounds_GPa": [2.1, 8.1], "universal_anisotropy_index": 16, "bulk_over_shear_modulus": 4.07, "young_moduli_along_x_y_z_GPa": [3.3, 2.9, 5.2], "linear_compressibilities_along_x_y_z_per_TPa": [-32.8, 68.3, 45.9], "longitudinal_sound_speed_km_per_s": 2.82, "transverse_sound_speed_km_per_s": 1.21, "mean_sound_speed_km_per_s": 1.37, "debye_temperature_K": 151, "minimum_lattice_thermal_conductivity_W_per_m_K": 0.4}, "ground_state": {"method": "r²SCAN", "program": "dft", "energy_above_hull_meV_per_atom": 586, "magnetic_order": "none"}, "notes_on_the_results": {"notes": ["The crystal is so anisotropic that its polycrystal's moduli are only a rough guide.", "Its softest strain costs so little that a small error could make it unstable, so the shear modulus, and all that follows from that, is rough."]}, "run_times": {"this_property": ["r²SCAN relaxation in a fixed cell for the elastic constants, 9 runs (20 atoms, 50 k-points): from 22 s (1 step) to 66 s (5 steps) on 4 vCPUs, summing to 6.5 min."]}}